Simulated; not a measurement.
{"title": "Selective deposition: binding and first reactions of BuSH [butanethiol] on bare Ru(0001)", "notation": "A star marks what is bound to the surface.", "series": [{"series": "Selective deposition: BuSH [butanethiol] on each surface", "what_changes": "the surface"}, {"series": "Selective deposition: each inhibitor on bare Ru(0001)", "what_changes": "the inhibitor"}], "method": {"slab": "The slab was cut from the bulk crystal, with 4 atomic layers. The lowest 2 are held at the bulk's places. For this record DFT relaxed all but the 32 held atoms of the slab's 64 (Ru₆₄), in a periodic cell of 10.79 by 10.79 Å at 120° (1.01 nm²) that is 27.5 Å high.", "dft": "Plane-wave PAW DFT, with a cutoff of 510 eV (around which the plane waves fade out), a 3×3 mesh of k-points shifted from Γ by 0.5 and 0.5 of a step, Gaussian smearing of 0.2 eV and a dipole correction. Each gas is one molecule in a box, at the same cutoff. Structures were converged on r²SCAN+rVV10's own forces, to 0.03 eV/Å unless a doubt says otherwise, by our optimiser, in which a learned potential only chooses the next point. Each energy is then a single point with a search for lower electronic states, magnetic ones included. The values in optB88-vdW, rev-vdW-DF2 and RPBE are such single points on r²SCAN+rVV10's structures, and not those methods' own minima or saddles. RPBE has no dispersion term, so can put a state that dispersion binds, as it does a large adsorbed molecule, far too high.", "search_for_poses": "Poses of the whole molecule were proposed by the learned potential PET-MAD-S 1.6.0 and another learned potential, from 240 starts and by brief heating. DFT relaxed 7 of the lowest. The bound state is the lowest that stayed whole, of those and of the reactions' own starts, and a lower one may exist.", "search_for_reactions": "The sorts of reaction were chosen by rule, from the molecule's groups and the face's sites. Each was searched with the potential PET-MAD (PET-MAD-S 1.6, learned from r²SCAN without spin), with D3(BJ) added, from many docked starts at a few sites of each kind and from the lowest poses, by climbing from half-made bonds and by driving them. DFT followed the likeliest paths of the likeliest sorts, going by their tops and by how firmly their products are held. A product is its own path's, and a lower one may lie at another site. A saddle has a negative curvature in DFT, and was followed down on both sides. No barrier was searched for between the gas, the bound state and a path's own start. A lower path, or another reaction altogether, may exist.", "warnings": "The optimiser's points go through the program's interface for dynamics, which can warn of a trajectory's energy whenever the search jumps to an unrelated structure. A real change of electronic state at a given structure shows against its single point, and is then listed as a doubt.", "states": "All of these are r²SCAN+rVV10's, unless a key names another method. An atom's number is its place in the cell, and a bonded neighbour is any atom within about 1.3 times the sum of the covalent radii, which at a saddle can be a mere contact. Energies count from the surface before the step, with any arriving gas far away. An imaginary wavenumber is from DFT's curvature along a direction that the optimiser's model gave, so its size is a lower limit. Where a molecule has no bound empty level, its LUMO is a state of its box. A d band's centre is taken from 10 eV below the Fermi level to 5 eV above. The dipole is the whole cell's, and is positive where its positive end is on top. Lists of vibrations hold the other atoms still, and so can give a smaller imaginary one. Positions are those of the molecule and the atoms that hold it, with the vacuum along +z."}, "known_errors": ["This method's transition states missed our check against measurements: r²SCAN+rVV10 put 18 of 19, mostly of small molecules on silicon and metals, lower against the gas than experiments do, and was off by 0.38 eV on average (76% of their mean size, or 3.7 decades in a rate at 250 °C), and rev-vdW-DF2 by 0.30 eV (59%). A second check judged r²SCAN+rVV10's mean errors by pass marks that we fixed beforehand. Its measurements are mostly of small molecules, and its desorptions mostly of weakly bound ones, near 200 K. The 55 free-energy barriers to desorption from metals were 22% off, mostly too high, which passes, but is no better than guessing one value for all (rev-vdW-DF2 was 30% off, mostly too low, and misses). Without Au and Ag r²SCAN+rVV10's error is 32%, which would miss. The 31 on bare oxides and graphite were 18% off, which passes (rev-vdW-DF2 was 29% off, and misses). The 20 prefactors of desorption were 1.5 decades off, mostly too high, which only just passes, but is no better than guessing one value for all. The 16 free-energy barriers to a first reaction on metals were 26% off, mostly too low, which misses (rev-vdW-DF2 was 26% off, mostly too low, and misses). The 14 free-energy barriers to a layer's decomposition on metals were 51% off, mostly too high, which misses, and is no better than guessing one value for all (rev-vdW-DF2 was 50% off, and misses). The worst was four times too high, in a perfect layer that left its fragments no free site, and 3 more layers gave no value. The 10 chances that a precursor reacts at a collision were 4.2 decades off, too high in 8, which misses, and is no better than guessing one value for all (rev-vdW-DF2 was 4.0 decades off, too high in 8, and misses). About half of those references are our estimates from the dose that saturates a face, whereas the calculation is for its best site. The 12 chances that H₂ or CH₄ reacts at a collision with a metal were 1.6 decades off, too high in 12, which passes (rev-vdW-DF2 was 1.0 decades off, too high in 10, and passes). The 43 full layers' densities were 27% off, which misses. On metals the outcome was right for 42 of 43 molecules that react on heating, and 18 of 27 that leave whole, which misses. Another 5 of its slowest cases hadn't ended. No rate was checked for a precursor of Mo, Ru or Hf, on a native oxide, or for any precursor on a layer.", "In r²SCAN+rVV10, 39 bound states moved by 0.02 eV on average (1% of the binding), and by 0.2 eV at most. The tops of 34 fastest reactions moved by 0.11 eV (11% of the barrier): four were lower by 0.1 to 0.5 eV, and three were higher, the worst by 0.8 and 1.2 eV. Once a slower reaction's top fell by 0.5 eV, which made it the fastest. Both searches share their potentials and their rules for sites, so they can miss the same path.", "Outside the rates, energies are electronic ones, extrapolated to no smearing, with no zero-point, thermal or entropy terms and no spin–orbit coupling. They hold for this slab and coverage, and the slab's size wasn't varied for this case.", "The face is one ideal slab, without steps, defects or impurities other than any that its description names, and it carries one such molecule in each cell.", "These are calculated steps on ideal slabs, and no forecast of whether or where a film grows, even where the methods agree. A rule that we built on such steps called 22 of 50 published cases of selective deposition rightly (44%), where always saying “no selectivity” gets 25."], "binding": {"value": {"quantity": "adsorption energy, which is negative where it binds. With its sign turned it's the barrier to desorption, if none lies in the way of adsorption", "eV": {"r²SCAN+rVV10": -2.08, "optB88-vdW": -1.71, "rev-vdW-DF2": -1.77, "RPBE": -0.41}, "agreement": "The slab's 3 methods with dispersion agree on the sign, and span 0.37 eV, or 18% of r²SCAN+rVV10's value. RPBE, without dispersion, has the same sign as r²SCAN+rVV10."}, "relaxed_poses_above_the_lowest_in_r²SCAN+rVV10_eV": "0.00 (it reacted), 0.00 (it reacted), 1.35, 1.35, 1.35, 1.36, 1.58. These are the relaxations' own energies, before any search for a lower magnetic state.", "held_by": "2 bonds between its S and the face's Ru", "shortest_distances_Å": {"its S to the face's Ru": 2.3}, "states": {"the surface alone": {"bonded_neighbours_Å": {"Ru49": "9 Ru at 2.57 to 2.70", "Ru50": "9 Ru at 2.57 to 2.70"}, "bader_charges_e": {"Ru49": -0.06, "Ru50": -0.06}, "work_function_eV": 5.15, "d_band_centres_from_the_fermi_level_eV": {"Ru49": -1.65, "Ru50": -1.65}, "dipole_e_Å": 0.02}, "the free molecule": {"bonded_neighbours_Å": {"S69": "H79 1.34, C68 1.82"}, "bader_charges_e": {"S69": 0.0}, "homo_lumo_gap_eV": {"r²SCAN+rVV10": 5.37}}, "the bound molecule": {"bonded_neighbours_Å": {"Ru49": "S69 2.30, 9 Ru at 2.61 to 2.78", "Ru50": "S69 2.32, 9 Ru at 2.63 to 2.76", "S69": "H79 1.36, C68 1.84, Ru49 2.30, Ru50 2.32"}, "bader_charges_e": {"Ru49": 0.02, "Ru50": 0.02, "S69": -0.08, "sum over the atoms from the gas": -0.01}, "work_function_eV": 3.81, "dipole_e_Å": 0.76}}, "vibrations": {"method": "r²SCAN+rVV10, harmonic, with imaginary wavenumbers written as negative", "moving_atoms": "C4H10S", "zero_point_energy_less_the_reactants_eV": 0.01, "wavenumbers_per_cm": [3081, 3076, 3075, 3038, 3019, 3002, 2991, 2978, 2706, 2442, 1484, 1483, 1464, 1429, 1425, 1395, 1363, 1315, 1301, 1253, 1224, 1203, 1113, 1095, 1063, 1012, 965, 870, 855, 771, 761, 612, 550, 464, 337, 268, 255, 247, 182, 161, 117, 93, 66, 50, 26]}, "positions_Å": "Ru49 1.33 0.76 12.35; Ru50 -0.02 3.12 12.37; C65 4.58 -0.26 16.06; C66 3.87 0.92 15.42; C67 2.65 1.40 16.20; C68 1.89 2.53 15.53; S69 0.72 1.95 14.23; H70 4.91 -0.02 17.07; H71 3.91 -1.13 16.12; H72 5.45 -0.55 15.47; H73 3.52 0.60 14.41; H74 4.56 1.75 15.27; H75 1.98 0.55 16.39; H76 2.98 1.75 17.18; H77 2.55 3.23 15.01; H78 1.27 3.10 16.23; H79 -0.16 1.38 15.09"}, "reactions": [{"sort": "scission of its S–H bond", "equation": "BuSH → SBu* + H*, by S–H scission", "reacting_bonds": {"where_the_path's_search_began": "with the molecule's H brought to a Ru atom bonded to nine Ru, and its S to a Ru atom bonded to nine Ru", "bonds_to_break": ["S69–H79"], "pairs_that_the_search_drew_together": ["H79–Ru61", "S69–Ru49"]}, "outcome": "One saddle was found on the path.", "values": [{"quantity": "barrier, from the bound molecule to the highest saddle", "eV": {"r²SCAN+rVV10": 0.12, "optB88-vdW": 0.14, "rev-vdW-DF2": 0.13, "RPBE": 0.14}, "agreement": "The slab's 3 methods with dispersion span 0.02 eV, or 17% of r²SCAN+rVV10's value."}, {"quantity": "energy of the highest saddle, from the reactants apart", "eV": {"r²SCAN+rVV10": -1.96, "optB88-vdW": -1.57, "rev-vdW-DF2": -1.64, "RPBE": -0.26}, "agreement": "The slab's 3 methods with dispersion agree on the sign, and span 0.39 eV, or 20% of r²SCAN+rVV10's value. RPBE, without dispersion, has the same sign as r²SCAN+rVV10."}, {"quantity": "reaction energy with all the products on the surface, from the reactants apart", "eV": {"r²SCAN+rVV10": -3.55, "optB88-vdW": -3.02, "rev-vdW-DF2": -3.14, "RPBE": -1.76}, "agreement": "The slab's 3 methods with dispersion agree on the sign, and span 0.53 eV, or 15% of r²SCAN+rVV10's value. RPBE, without dispersion, has the same sign as r²SCAN+rVV10."}], "notes": ["In the potential, 10 of the 39 paths that were found reached the product with no saddle."], "states": [{"state": "the path's start", "is": "a minimum", "energy_eV": -1.96, "lengths_Å": {"S69–H79": 1.37, "H79–Ru61": 2.53, "S69–Ru49": 2.29}, "bonded_neighbours_Å": {"Ru49": "S69 2.29, 9 Ru at 2.62 to 2.76", "Ru61": "9 Ru at 2.54 to 2.77, S69 2.85", "S69": "H79 1.37, C68 1.87, Ru49 2.29, Ru50 2.33, Ru61 2.85", "H79": "S69 1.37"}, "bader_charges_e": {"Ru49": 0.01, "Ru61": -0.04, "S69": -0.1, "H79": -0.02, "sum over the atoms from the gas": -0.05}, "work_function_eV": 3.81, "dipole_e_Å": 0.76, "other_bonds_since_the_reactants": "Ru50–S69 and Ru61–S69 formed"}, {"state": "the saddle", "is": "a saddle", "energy_eV": -1.96, "lengths_Å": {"S69–H79": 1.4, "H79–Ru61": 2.26, "S69–Ru49": 2.28}, "imaginary_wavenumber_per_cm": 40, "bonded_neighbours_Å": {"Ru49": "S69 2.28, 9 Ru at 2.61 to 2.77", "Ru61": "9 Ru at 2.56 to 2.77, S69 2.70", "S69": "H79 1.40, C68 1.87, Ru49 2.28, Ru50 2.31, Ru61 2.70", "H79": "S69 1.40"}, "bader_charges_e": {"Ru49": 0.02, "Ru61": -0.03, "S69": -0.13, "H79": -0.02, "sum over the atoms from the gas": -0.07}, "work_function_eV": 3.83, "dipole_e_Å": 0.75, "other_bonds_since_the_reactants": "Ru50–S69 formed"}, {"state": "the path's end", "is": "a minimum", "energy_eV": -3.55, "lengths_Å": {"S69–H79": 3.28, "H79–Ru61": 1.83, "S69–Ru49": 2.27}, "bonded_neighbours_Å": {"Ru49": "S69 2.27, 9 Ru at 2.58 to 2.81", "Ru61": "H79 1.83, S69 2.31, 9 Ru at 2.63 to 2.79", "S69": "C68 1.84, Ru49 2.27, Ru50 2.28, Ru61 2.31", "H79": "Ru61 1.83, Ru60 1.91, Ru57 1.92"}, "bader_charges_e": {"Ru49": 0.05, "Ru61": 0.14, "S69": -0.37, "H79": -0.28, "sum over the atoms from the gas": -0.54}, "work_function_eV": 4.05, "dipole_e_Å": 0.62, "other_bonds_since_the_reactants": "Ru50–S69, Ru57–H79, Ru60–H79 and Ru61–S69 formed"}], "vibrations_at_its_top": {"method": "r²SCAN+rVV10, harmonic, with imaginary wavenumbers written as negative", "moving_atoms": "C4H10S", "zero_point_energy_less_the_reactants_eV": -0.03, "wavenumbers_per_cm": [3106, 3083, 3054, 3038, 3020, 3007, 2979, 2969, 2777, 2071, 1481, 1474, 1452, 1440, 1431, 1392, 1380, 1314, 1303, 1254, 1221, 1196, 1103, 1068, 1050, 1014, 907, 866, 846, 767, 698, 565, 526, 462, 308, 268, 250, 240, 232, 144, 135, 81, 60, 27, -28]}, "positions_Å": {"the saddle": "Ru49 1.36 0.75 12.36; Ru50 -0.02 3.16 12.36; Ru61 -1.40 0.75 12.32; C65 4.47 3.43 15.79; C66 2.97 3.28 15.61; C67 2.48 1.89 15.96; C68 0.97 1.72 15.90; S69 0.33 1.72 14.14; H70 4.77 3.27 16.83; H71 5.01 2.70 15.17; H72 4.81 4.43 15.49; H73 2.71 3.52 14.56; H74 2.44 4.03 16.20; H75 2.95 1.15 15.30; H76 2.79 1.63 16.98; H77 0.44 2.53 16.41; H78 0.65 0.76 16.29; H79 -0.88 1.10 14.49", "the path's end": "Ru49 1.40 0.75 12.33; Ru50 0.00 3.18 12.34; Ru57 -4.08 0.79 12.32; Ru60 -2.71 -1.58 12.32; Ru61 -1.38 0.76 12.40; C65 4.13 2.86 15.98; C66 2.64 2.89 15.68; C67 1.94 1.59 16.06; C68 0.44 1.57 15.79; S69 0.09 1.61 13.98; H70 4.31 2.73 17.05; H71 4.62 2.03 15.46; H72 4.61 3.78 15.66; H73 2.50 3.08 14.60; H74 2.16 3.74 16.17; H75 2.41 0.75 15.52; H76 2.08 1.40 17.13; H77 -0.08 2.44 16.20; H78 -0.03 0.65 16.14; H79 -2.70 0.00 13.40"}}, {"sort": "scission of one of its C–H bonds", "equation": "BuSH → C₄H₉S* + H*, by C–H scission", "reacting_bonds": {"where_the_path's_search_began": "at a C bonded to one C, two H and one S, over one Ru atom", "bonds_to_break": ["C68–H77"], "pairs_that_the_search_drew_together": ["H77–Ru58", "C68–Ru58"]}, "outcome": "One saddle was found on the path. The product has a lower form, which a learned potential found and DFT relaxed, and the way to it wasn't calculated. The reaction energy is that form's.", "values": [{"quantity": "barrier, from the bound molecule to the highest saddle", "eV": {"r²SCAN+rVV10": 0.5, "optB88-vdW": 0.61, "rev-vdW-DF2": 0.5, "RPBE": 0.72}, "agreement": "The slab's 3 methods with dispersion span 0.11 eV, or 22% of r²SCAN+rVV10's value."}, {"quantity": "energy of the highest saddle, from the reactants apart", "eV": {"r²SCAN+rVV10": -1.59, "optB88-vdW": -1.1, "rev-vdW-DF2": -1.27, "RPBE": 0.32}, "agreement": "The slab's 3 methods with dispersion agree on the sign, and span 0.49 eV, or 31% of r²SCAN+rVV10's value. RPBE, without dispersion, has the opposite sign to r²SCAN+rVV10."}, {"quantity": "reaction energy with all the products on the surface, from the reactants apart", "eV": {"r²SCAN+rVV10": -2.51, "optB88-vdW": -1.96, "rev-vdW-DF2": -2.13, "RPBE": -0.45}, "agreement": "The slab's 3 methods with dispersion agree on the sign, and span 0.55 eV, or 22% of r²SCAN+rVV10's value. RPBE, without dispersion, has the same sign as r²SCAN+rVV10."}], "notes": ["In the potential, 1 of the 36 paths that were found reached the product with no saddle."], "states": [{"state": "the saddle", "is": "a saddle", "energy_eV": -1.59, "lengths_Å": {"C68–H77": 1.47, "H77–Ru58": 1.67, "C68–Ru58": 2.29}, "imaginary_wavenumber_per_cm": 920, "bonded_neighbours_Å": {"Ru58": "H77 1.67, C68 2.29, 9 Ru at 2.63 to 2.77, S69 2.72", "C68": "H78 1.09, C67 1.52, S69 1.80, Ru58 2.29", "H77": "Ru58 1.67"}, "bader_charges_e": {"Ru58": 0.07, "C68": -0.22, "H77": -0.01, "sum over the atoms from the gas": -0.19}, "work_function_eV": 3.97, "dipole_e_Å": 0.67, "other_bonds_since_the_reactants": "Ru53–S69, Ru57–S69 and Ru58–S69 formed"}, {"state": "the settled product", "bonded_neighbours_Å": {"Ru58": "C68 2.17, 9 Ru at 2.60 to 2.76, S69 2.74", "C68": "H78 1.09, C67 1.51, S69 1.78, Ru58 2.17", "H77": "Ru59 1.89, Ru60 1.90, Ru64 1.91"}, "bader_charges_e": {"Ru58": 0.13, "C68": -0.25, "H77": -0.3}, "work_function_eV": 4.09, "dipole_e_Å": 0.6}]}], "other_sorts_that_were_searched": [{"sort": "scission of its C–S bond", "equation": "BuSH → SH* + C₄H₉*", "outcome": "The potential ranked it behind those above, so DFT didn't follow it."}], "rates": {"about": "Rates are by transition-state theory, from each named method's energies on r²SCAN+rVV10's structures, with a value for each temperature. The spread is the range of the methods' logarithms. rev-vdW-DF2 and optB88-vdW are close kin, so their agreement shows little. Gases are ideal, with their translation, rigid rotation, symmetry number and spin. Calculated vibrations are r²SCAN+rVV10's harmonic ones, of the whole molecule and of the surface's light atoms that it engages. A small imaginary one counts as real, and any under 50 cm⁻¹ is raised to that. Estimated vibrations come from a rule of ours, which turns a gas's rigid motions into soft vibrations and is fitted to calculated ones, so their prefactors are only typical ones. On 919 calculated states, most of them outside that fit, it misses the free energy's thermal part by 12% on average (about 13-fold in a rate at 280 °C), and by far more with bulky ligands, so it's shifted to match a like calculated state where there is one. Every site is taken to cover 0.2 nm², to match the calculated one, to ignore its neighbours and to trap each molecule that strikes it while it's empty. Desorption follows from that by detailed balance. “At once” marks a constant over kT/h, about 10¹³ s⁻¹, where this theory fails and no spread is given. A reaction's rate is how fast an unreacted site is converted for good, if that were its only reaction. A product can fall back until its by-product leaves, or until a further step uses it up, which is assumed to take a second. Only the time that a site spends unreacted is counted, so a rate can exceed that step's. An H atom that splits off an arriving molecule on a metal is assumed not to return. The rate includes the wait for a molecule, so it can't exceed the collisions, and methods that all reach that limit may still differ on the barrier. Tunnelling, other conformers and a weakly bound molecule's free gliding are left out, so the spread isn't the whole error. These are single steps on an ideal face, and not rates of growth.", "celsius": [150, 250, 350, 450], "gas_pressure_Pa": 10, "log10_collisions_with_a_site_per_second": [4.4, 4.4, 4.3, 4.3], "the_whole_molecule": {"vibrations": "calculated", "entropy_of_adsorption_J_per_mol_K_at_250_C_and_1_bar": -194, "desorption": {"log10_prefactor_per_second_at_250_C": 18.3, "arrhenius_activation_energy_eV_at_250_C": {"r²SCAN+rVV10": 2.02, "rev-vdW-DF2": 1.71, "optB88-vdW": 1.65}, "log10_rate_constant_per_second": {"r²SCAN+rVV10": [-5.8, -1.2, 1.9, 4.2], "rev-vdW-DF2": [-2.1, 1.8, 4.5, 6.3], "optB88-vdW": [-1.4, 2.4, 4.9, 6.7], "spread": [4.4, 3.6, 3.0, 2.5]}}, "log10_share_of_sites_taken_if_it_did_not_react": {"r²SCAN+rVV10": [0.0, 0.0, 0.0, -0.2], "rev-vdW-DF2": [0.0, 0.0, -0.4, -2.0], "optB88-vdW": [0.0, 0.0, -0.7, -2.4], "spread": [0.0, 0.0, 0.7, 2.2]}}, "reactions": [{"equation": "BuSH → SBu* + H*, by S–H scission", "vibrations": "calculated", "over_its_transition_state_from_the_bound_molecule": {"log10_prefactor_per_second_at_250_C": 12.3, "arrhenius_activation_energy_eV_at_250_C": {"r²SCAN+rVV10": 0.09, "rev-vdW-DF2": 0.1, "optB88-vdW": 0.11}, "log10_rate_constant_per_second": {"r²SCAN+rVV10": [11.2, 11.4, 11.6, 11.7], "rev-vdW-DF2": [11.2, 11.4, 11.5, 11.6], "optB88-vdW": [11.0, 11.2, 11.4, 11.5], "spread": [0.2, 0.2, 0.2, 0.2]}}, "log10_reverse_rate_constant_per_second": {"r²SCAN+rVV10": [-6.8, -3.1, -0.6, 1.2], "rev-vdW-DF2": [-5.7, -2.2, 0.2, 1.9], "optB88-vdW": [-5.2, -1.8, 0.5, 2.2], "spread": [1.6, 1.3, 1.1, 1.0]}, "log10_chance_that_a_colliding_molecule_reacts_before_it_leaves": {"r²SCAN+rVV10": [0.0, 0.0, 0.0, 0.0], "rev-vdW-DF2": [0.0, 0.0, 0.0, 0.0], "optB88-vdW": [0.0, 0.0, 0.0, 0.0], "spread": [0.0, 0.0, 0.0, 0.0]}, "log10_rate_per_site_per_second_if_it_were_the_only_reaction": {"r²SCAN+rVV10": [4.4, 4.4, 4.3, 4.3], "rev-vdW-DF2": [4.4, 4.4, 4.3, 4.3], "optB88-vdW": [4.4, 4.4, 4.3, 4.3], "spread": [0.0, 0.0, 0.0, 0.0]}}, {"equation": "BuSH → C₄H₉S* + H*, by C–H scission", "note": "By r²SCAN+rVV10 at 350 °C its H could return within a second, so its rate holds only if that H is carried off.", "vibrations": "calculated and estimated", "over_its_transition_state_from_the_bound_molecule": {"log10_prefactor_per_second_at_250_C": 12.3, "log10_rate_constant_per_second": {"r²SCAN+rVV10": [7.4, 8.3, 9.0, 9.4], "rev-vdW-DF2": [7.4, 8.3, 9.0, 9.4], "optB88-vdW": [6.0, 7.2, 8.0, 8.6], "spread": [1.4, 1.1, 1.0, 0.8]}}, "log10_rate_per_site_per_second_if_it_were_the_only_reaction": {"r²SCAN+rVV10": [4.4, 4.4, 4.3, 4.3], "rev-vdW-DF2": [4.4, 4.4, 4.3, 4.3], "optB88-vdW": [4.4, 4.4, 4.3, 4.3], "spread": [0.0, 0.0, 0.0, 0.0]}}]}, "run_times": ["placing of the adsorbate's starts, by geometry alone: 2 s on 4 vCPUs (AMD EPYC).", "relaxations with a learned potential, and not DFT, 2 runs (79 atoms): 1 to 28 s each on one shared H100.", "anneals by molecular dynamics, and relaxations with a learned potential, and not DFT, 3 runs (79 atoms): 40 to 64 s each on one shared H100.", "search for poses with the learned potential PET-MAD-S 1.6.0 and D3 (79 atoms): 955 s on 16 vCPUs (Intel Xeon).", "r²SCAN+rVV10 relaxation, with the learned potential PET-MAD choosing the steps, 9 runs (64 to 79 atoms): 88 to 409 s each on 16 vCPUs (AMD EPYC).", "r²SCAN+rVV10 single point, with a search for lower electronic states, 10 runs (64 to 79 atoms): 591 to 825 s each on 16 vCPUs (AMD EPYC).", "r²SCAN+rVV10 relaxation of a molecule in the DFT code, with the learned potential PET-MAD choosing the steps (15 atoms): 24 s on 8 vCPUs (AMD EPYC).", "r²SCAN+rVV10 single point of a molecule in the DFT code, with a search for lower electronic states (15 atoms): 36 s on 8 vCPUs (AMD EPYC).", "search for the step's paths with the learned potential PET-MAD and D3(BJ), 3 runs (79 atoms): 1,184 to 2,551 s each on 16 vCPUs (AMD EPYC).", "r²SCAN+rVV10 search for saddles and their ends in the DFT code, with the learned potential PET-MAD choosing the steps, 2 runs (79 atoms): 2,339 to 8,083 s each on 16 vCPUs (AMD EPYC).", "rev-vdW-DF2 single point of a molecule in the DFT code, with a search for lower electronic states (15 atoms): 18 s on 8 vCPUs (AMD EPYC).", "optB88-vdW single point of a molecule in the DFT code, with a search for lower electronic states (15 atoms): 19 s on 8 vCPUs (AMD EPYC).", "RPBE single point of a molecule in the DFT code, with a search for lower electronic states (15 atoms): 11 s on 8 vCPUs (AMD EPYC).", "rev-vdW-DF2 single point, with a search for lower electronic states, 3 runs (64 to 79 atoms): 237 to 433 s each on 16 vCPUs (AMD EPYC).", "optB88-vdW single point, with a search for lower electronic states, 3 runs (64 to 79 atoms): 221 to 289 s each on 16 vCPUs (AMD EPYC).", "RPBE single point, with a search for lower electronic states, 3 runs (64 to 79 atoms): 198 to 246 s each on 16 vCPUs (AMD EPYC).", "rev-vdW-DF2 single points on 3 structures in the DFT code, with a search for lower electronic states, 2 runs (79 atoms): 814 to 854 s each on 16 vCPUs (AMD EPYC).", "optB88-vdW single points on 3 structures in the DFT code, with a search for lower electronic states, 2 runs (79 atoms): 981 to 1,087 s each on 16 vCPUs (AMD EPYC).", "RPBE single points on 3 structures in the DFT code, with a search for lower electronic states, 2 runs (79 atoms): 719 to 780 s each on 16 vCPUs (AMD EPYC).", "r²SCAN+rVV10 force constants by finite differences in the DFT code, 6 runs (79 atoms): 1,571 to 2,266 s each on 16 vCPUs (AMD EPYC).", "r²SCAN+rVV10 force constants by finite differences in the DFT code (15 atoms): 335 s on 8 vCPUs (AMD EPYC)."]}